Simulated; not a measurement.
{"formula": "Co(CO3)(O2)", "space_group": "P1", "property": "relaxed structure and formation energy", "method": {"name": "r²SCAN+U+rVV10 (U = 2.3 eV on Co)", "program": "dft", "known_error": "On layered crystals in our tests, it missed measured formation enthalpies by 0.08 eV per atom and volumes by 1.9% on average. Its competing phases and elements may have used any of our builds. Put on one zero, their energies agreed within 0.13 meV per atom in nine of ten, but about one magnetic run in fifty ended in another state."}, "notes": ["The hull is built from a list of measured and predicted phases of these elements, in the same method. Most of those were relaxed by a learned potential and then loosely by DFT, which in a few left the potential's cell as it was.", "The energies of the metals with a U, and of O₂, F₂ and Cl₂, each have a shift that is fitted to measured formation enthalpies.", "A label such as O1 counts that element's sites, in the structure's order.", "The formation energy is relative to Co's fitted energy, graphite and O₂'s fitted energy.", "Our list of phases has no other structure of this formula, so none was compared.", "In our tests on oxides, the gap in r²SCAN with a U missed measured ones by 0.5 eV on average, and was about as often too wide as too narrow.", "r²SCAN+U+rVV10 can choose the wrong magnetic order, or give one to a crystal that really has none."], "caution": "Some of these results are doubtful; see the notes after them.", "values": {"formation_energy_eV_per_atom": -0.952, "energy_above_hull_meV_per_atom": 124, "band_gap_eV": 1.73, "gap_is_direct": false, "least_direct_gap_eV": 1.8, "density_g_per_cm3": 3.06, "volume_Å3_per_atom": 11.69, "magnetic_order": "ferrimagnetic", "kind_of_order_is_decided_in_this_method": false, "net_moment_μB_per_formula_unit": 1.0, "dimensions_of_bonding": 2, "is_polar": true, "nearest_neighbours_Å": {"O–O": 1.21, "C–O": 1.26, "Co–O": 2.03}, "neighbours": {"Co": "6 O at 2.03 to 2.21 Å", "C": "3 O (1 at 1.26 and 2 at 1.30 Å)", "O1": "1 O at 1.21 Å", "O2": "1 O at 1.21 Å and 1 Co at 2.21 Å (O–O–Co 124°)", "O3 and O4": "1 C at 1.30 Å and 2 Co at 2.03 to 2.14 Å", "O5": "1 C at 1.26 Å and 1 Co at 2.06 Å (C–O–Co 89°)"}, "shortest_distances_of_other_pairs_Å": {"Co–C": 2.41, "Co–Co": 3.18}, "lowest_mixture_of_other_formulas": [{"formula": "CoCO3", "space_group": "R-3c", "share_of_atoms": 0.714, "formation_energy_eV_per_atom": -1.506, "structure_is_from": "the Materials Project"}, {"formula": "O2", "share_of_atoms": 0.286}], "energy_above_that_mixture_meV_per_atom": 124}, "structure": {"cell": {"a": 3.18, "b": 4.552, "c": 5.794, "alpha": 80.11, "beta": 82.1, "gamma": 86.92}, "sites": [["Co", "1a", 0, 0, 0], ["C", "1a", 0.5865, 0.4383, 0.0792], ["O", "1a", 0.0401, 0.7292, 0.5486], ["O", "1a", 0.1645, 0.9323, 0.6289], ["O", "1a", 0.5012, 0.7214, 0.0769], ["O", "1a", 0.4964, 0.3103, 0.9079], ["O", "1a", 0.792, 0.2889, 0.2329]], "relaxed_in": "r²SCAN+U+rVV10 (U = 2.3 eV on Co)", "before_relaxation": {"source": "a calculated one from the Alexandria database", "space_group": "P1", "cell": {"a": 3.24, "b": 4.605, "c": 6.312, "alpha": 79.98, "beta": 80.85, "gamma": 86.04}, "sites": [["Co", "1a", 0, 0, 0], ["C", "1a", 0.5872, 0.4397, 0.0726], ["O", "1a", 0.0741, 0.7484, 0.5667], ["O", "1a", 0.17, 0.9558, 0.6477], ["O", "1a", 0.4997, 0.7229, 0.0699], ["O", "1a", 0.5034, 0.3096, 0.9152], ["O", "1a", 0.791, 0.2905, 0.2145]]}}, "notes_on_the_results": {"notes": ["A learned potential took the first steps in at least one of the crystal's relaxations, and DFT finished the one that gave this structure. No distortion of lower symmetry was looked for, except any that an order of spins or orbitals brings, so the crystal may be unstable against one.", "Through its 6 O, Co shares edges with 2 Co and 1 C, and corners with 3 C. Through its 3 O, C shares an edge with 1 Co, and corners with 3 Co.", "The strongest bonds, judged by their lengths, form layers, and the shortest contact between those is O–O at 2.92 Å.", "The crystal holds O₂ or O₃ units that are hardly reduced. They gain from oxygen's fitted energy without having reacted, so it looks more stable than it is.", "The magnetic order is undecided, since the lowest states are too close to rank with confidence.", "Occupations of the d shells' natural orbitals, out of 1 for each spin, with U = 2.3 eV on Co: Co, majority 1.00 × 2, 0.99 × 2, 0.97 and minority 1.00, 0.99, 0.13, 0.12, 0.04.", "The electrons with a U may settle in several states, and this is the lowest that a search found in this cell.", "The band gap is indirect, from a point near k = (0.23, 0.5, −0.03) to the zone-boundary point k = (0.5, 0, 0.5). Both edges of the gap belong to the majority spin. The least direct gap within one spin lies at a point near k = (0.16, 0.53, 0.28). Here k is in the reciprocal axes of the conventional cell."]}, "run_times": {"relaxation_and_ground_state": ["The learned potential PET-OMat, first guess at the structure, which DFT may not use (7 atoms): 9 s on 4 vCPUs (AMD EPYC).", "r²SCAN+U+rVV10 single point, 21 runs: from 9 s (7 atoms, 72 k-points, light settings) to 22 s (7 atoms, 105 k-points, spin-polarised) on 4 vCPUs (AMD EPYC), summing to 5.4 min.", "r²SCAN+U+rVV10 single point (28 atoms, 24 k-points, spin-polarised, light settings): 11 s on 16 vCPUs (AMD EPYC).", "r²SCAN+U+rVV10 search for the lowest filling of the orbitals, 3 runs (spin-polarised, light settings): from 27 s (7 atoms, 30 k-points) to 36 s (7 atoms, 24 k-points) on 4 vCPUs (AMD EPYC), summing to 94 s.", "r²SCAN+U+rVV10 search for the lowest filling of the orbitals (7 atoms, 40 k-points, spin-polarised, light settings): 13 s on 16 vCPUs (Intel Xeon).", "r²SCAN+U+rVV10 relaxation, 6 runs (spin-polarised): from 9 s (7 atoms, 112 k-points, 2 steps) to 50 s (14 atoms, 220 k-points, 7 steps) on 16 vCPUs (AMD EPYC), summing to 2.3 min.", "r²SCAN+U+rVV10 single point, 66 runs (spin-polarised): from 5 s (7 atoms, 96 k-points, light settings) to 82 s (28 atoms, 24 k-points, light settings) on 16 vCPUs (Intel Xeon), summing to 27 min.", "r²SCAN+U+rVV10 single point, 3 runs (14 atoms, 40 k-points, spin-polarised, light settings): 24 to 32 s each on 4 vCPUs (Intel Xeon), summing to 80 s.", "r²SCAN+U+rVV10 relaxation, 8 runs (spin-polarised): from 35 s (7 atoms, 112 k-points, 10 steps) to 75 s (14 atoms, 252 k-points, 2 steps) on 16 vCPUs (Intel Xeon), summing to 6.7 min.", "r²SCAN+U+rVV10 single point with band energies, 3 runs (7 atoms, 468 k-points, spin-polarised): from 15 s (bands at 81 k-points) to 2.9 min (bands at 383 k-points) on 16 vCPUs (Intel Xeon), summing to 3.6 min.", "Together these used 11 vCPU-hours."]}}